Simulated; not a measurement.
{"formula": "Mo2SeS3", "space_group": "P-6m2", "property": "spontaneous polarisation and its reversal", "method": {"name": "the symmetry of the structure as r²SCAN+rVV10 relaxed it, within 0.03 Å", "program": "dft", "known_error": "A shallow polar well can be lost in this method, as that of SbSI, a real ferroelectric, was in our tests."}, "caution": "The crystal's structure or ground state is in some doubt; see the notes after the results.", "structure": {"cell": {"a": 3.204, "c": 25.206}, "sites": [["Mo", "1a", 0, 0, 0], ["Mo", "1b", 0, 0, 0.5], ["Mo", "2h", "1/3", "2/3", 0.2456], ["Se", "2h", "1/3", "2/3", 0.4328], ["S", "2g", 0, 0, 0.1843], ["S", "2g", 0, 0, 0.307], ["S", "2h", "1/3", "2/3", 0.0613]], "relaxed_in": "r²SCAN+rVV10", "starting_structure": "a calculated one from the Alexandria database"}, "values": {"spontaneous_polarisation_μC_per_cm2": 0}, "ground_state": {"method": "r²SCAN+rVV10", "program": "dft", "energy_above_hull_meV_per_atom": 9, "magnetic_order": "none"}, "notes_on_the_results": {"notes": ["The polar starting structure relaxes into one that isn't polar, and so has nothing to reverse.", "The remaining notes are on the crystal's structure and ground state.", "The crystal's relaxation began in space group P3m1 with 12 atoms in the primitive cell, and ended within 0.03 Å of the higher symmetry of space group P-6m2.", "At its size, the gap in r²SCAN+rVV10 is typically 20 to 40% too narrow, by our tests, and can be under half the real one."]}}